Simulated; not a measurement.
{"formula": "Ti2Ni2Cu", "space_group": "P4/mbm", "property": "magnetic ground state among collinear orders", "method": {"name": "r²SCAN", "program": "dft", "known_error": "On metals of V to Ni other than oxides and halides in our tests, it told rightly whether a magnet has a net moment or is an antiferromagnet in 82 of 96, made strong magnets' net moments 14% too large on average, and gave moments to 13 of 22 that have no magnetic order. Its competing phases and elements may have used any of our builds. Put on one zero, their energies agreed within 0.13 meV per atom in nine of ten, but about one magnetic run in fifty ended in another state."}, "structure": {"cell": {"a": 6.677, "c": 2.975}, "sites": [["Ti", "4g", 0.1717, 0.6717, 0], ["Ni", "4h", 0.3706, 0.8706, 0.5], ["Cu", "2b", 0, 0, 0.5]], "relaxed_in": "r²SCAN", "starting_structure": "a calculated one from the Alexandria database"}, "values": {"magnetic_order": "none", "kind_of_order_is_decided_in_this_method": true, "net_moment_μB_per_formula_unit": 0.0}, "ground_state": {"method": "r²SCAN", "program": "dft", "energy_above_hull_meV_per_atom": 61}, "notes_on_the_results": {"notes": ["No lower state came from starting with parallel or opposed spins."]}}